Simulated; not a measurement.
{"formula": "Na3Li3CoBr8", "space_group": "R-3m", "property": "relaxed structure and formation energy", "method": {"name": "r²SCAN+U+rVV10 (U = 2.3 eV on Co)", "program": "dft", "known_error": "On oxides and halides with a U in our tests, it missed measured formation enthalpies by 0.03 eV per atom and volumes by 2% on average. Its competing phases and elements may have used any of our builds. Put on one zero, their energies agreed within 0.13 meV per atom in nine of ten, but about one magnetic run in fifty ended in another state."}, "notes": ["A learned potential took the relaxation's first steps, and DFT finished it. No distortion of lower symmetry was looked for, except any that an order of spins or orbitals brings, so the crystal may be unstable against one.", "The hull is built from a list of measured and predicted phases of these elements, in the same method. Most of those were relaxed by a learned potential and then loosely by DFT, which in a few left the potential's cell as it was.", "The energies of the metals with a U, and of O₂, F₂ and Cl₂, each have a shift that is fitted to measured formation enthalpies.", "A label such as Br1 counts that element's sites, in the structure's order.", "The formation energy is relative to bcc Na, bcc Li, Co's fitted energy and solid Br₂.", "Our list of phases has no other structure of this formula, so none was compared.", "Its gap is called direct or indirect in the zone of the magnetic cell, which is twice as large as the crystal's primitive cell and folds its bands.", "In our tests on five chlorides and bromides, the gap in r²SCAN with a U was up to 1.5 eV too narrow.", "r²SCAN+U+rVV10 can choose the wrong magnetic order, or give one to a crystal that really has none."], "caution": "Some of these results are doubtful; see the notes after them.", "values": {"formation_energy_eV_per_atom": -1.536, "energy_above_hull_meV_per_atom": 14, "band_gap_eV": 2.96, "gap_is_direct": true, "least_direct_gap_eV": 2.96, "density_g_per_cm3": 3.67, "volume_Å3_per_atom": 23.76, "magnetic_order": "antiferromagnetic", "kind_of_order_is_decided_in_this_method": true, "net_moment_μB_per_formula_unit": 0.0, "dimensions_of_bonding": 3, "is_polar": false, "nearest_neighbours_Å": {"Co–Br": 2.64, "Li–Br": 2.74, "Na–Br": 2.89}, "neighbours": {"Na": "6 Br (2 at 2.89 and 4 at 2.91 Å) [NaBr₆ octahedron, angles 82 to 98°]", "Li": "6 Br at 2.74 Å [LiBr₆ octahedron, angles 84 to 96°]", "Co": "6 Br at 2.64 Å [CoBr₆ octahedron]", "Br1": "3 Li at 2.74 Å and 3 Na at 2.89 Å", "Br2": "1 Co at 2.64 Å, 2 Li at 2.74 Å and 2 Na at 2.91 Å"}, "shortest_distances_of_other_pairs_Å": {"Na–Na": 3.93, "Li–Li": 3.93, "Li–Co": 3.93}, "lowest_mixture_of_other_formulas": [{"formula": "LiBr", "space_group": "Fm-3m", "share_of_atoms": 0.4, "formation_energy_eV_per_atom": -1.736, "structure_is_from": "the Materials Project"}, {"formula": "NaBr", "space_group": "Fm-3m", "share_of_atoms": 0.4, "formation_energy_eV_per_atom": -1.8, "structure_is_from": "the Materials Project"}, {"formula": "CoBr2", "space_group": "P-3m1", "share_of_atoms": 0.2, "formation_energy_eV_per_atom": -0.679, "structure_is_from": "the Materials Project"}], "energy_above_that_mixture_meV_per_atom": 14}, "structure": {"cell": {"a": 7.865, "c": 19.96}, "sites": [["Na", "9d", 0.5, 0, 0.5], ["Li", "9e", 0.5, 0, 0], ["Co", "3a", 0, 0, 0], ["Br", "6c", 0, 0, 0.2563], ["Br", "18h", 0.161, 0.839, 0.0735]], "relaxed_in": "r²SCAN+U+rVV10 (U = 2.3 eV on Co)", "before_relaxation": {"source": "a calculated one from the Alexandria database", "space_group": "R-3m", "cell": {"a": 7.983, "c": 20.456}, "sites": [["Na", "9d", 0.5, 0, 0.5], ["Li", "9e", 0.5, 0, 0], ["Co", "3a", 0, 0, 0], ["Br", "6c", 0, 0, 0.2571], ["Br", "18h", 0.1581, 0.8419, 0.072]]}}, "notes_on_the_results": {"notes": ["Through its 6 Br, Na shares edges with 4 Na, 4 Li and 2 Co, and corners with 6 Li. Through its 6 Br, Li shares edges with 4 Na, 4 Li and 2 Co, and corners with 6 Na. Through its 6 Br, Co shares edges with 6 Na and 6 Li.", "The spins lie 7.9 Å or more apart and hardly couple, so they would be paramagnetic at all but the lowest temperatures.", "Occupations of the d shells' natural orbitals, out of 1 for each spin, with U = 2.3 eV on Co: Co, majority 1.00 × 5 and minority 1.00 × 2, 0.14 × 2, 0.03.", "The electrons with a U may settle in several states, and this is the lowest that a search found in this cell."]}, "run_times": {"relaxation_and_ground_state": ["The learned potential PET-OMat, first guess at the structure, which DFT may not use (15 atoms): 7 s on 4 vCPUs (AMD EPYC).", "r²SCAN+U+rVV10 single point, 5 runs (15 atoms): from 5 s (3×3×3 k-mesh, light settings) to 21 s (3×3×3 k-mesh, spin-polarised) on 4 vCPUs (Intel Xeon), summing to 61 s.", "r²SCAN+U+rVV10 single point, 8 runs (spin-polarised): from 5 s (15 atoms, 128 k-points) to 22 s (30 atoms, 64 k-points) on 16 vCPUs, summing to 84 s.", "r²SCAN+U+rVV10 search for the lowest filling of the orbitals, 2 runs (spin-polarised, light settings): 70 s (30 atoms, 6 k-points) and 5.9 min (15 atoms, 2×2×2 k-mesh) on 4 vCPUs (Intel Xeon).", "r²SCAN+U+rVV10 relaxation (15 atoms, 3×3×3 k-mesh, spin-polarised, 4 steps): 8 s on 16 vCPUs (AMD EPYC).", "r²SCAN+U+rVV10 single point (15 atoms, 3×3×3 k-mesh, spin-polarised): 88 s on 4 vCPUs (Intel Xeon).", "r²SCAN+U+rVV10 single point with band energies, 2 runs (30 atoms, 64 k-points, spin-polarised): 48 s (bands at 46 k-points) and 50 s (bands at 13 k-points) on 16 vCPUs (Intel Xeon).", "Together these used 89 vCPU-minutes."]}}